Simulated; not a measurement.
{"material": "amorphous HfMgO₃ on GaN", "family": "amorphous insulators on GaN and silicon carbide", "design": {"channel": "GaN", "host": "Mg", "guest": "Hf", "share": 0.5, "nitrogen": 0}, "what": "one periodic stack of partly crystallised HfMgO₃ and GaN(0001), with two interfaces", "formula": "Ga120Hf23Mg23H18N120O78", "method": "Quenched from the melt with the learned potential PET-MAD, and partly relaxed in r²SCAN with the channel's inner planes held. The barriers use this stack's line-up, HSE06 edges for the channel, and dielectric-dependent PBE0 edges for the vibrating glass. The channel is two mirrored halves, whose backs are capped with hydrogen and face each other across a gap.", "check_against_measurements": {"summary": "Barriers for holes were compared with 18 photoemission values from three groups, mostly of simple oxides on GaN. A change of insulator within one group's values was 0.63 eV off, against 1.03 eV for predicting no change, but among the metal oxides alone it was hardly better than predicting no change. Barriers for electrons failed the same check (1.6 eV off, no better than no change), and oxynitrides, the interface's own dipole and the other properties are unchecked.", "properties": {"barrier for holes": {"bar": "missed, with an error in a change of 0.63 eV, where 0.5 was allowed and predicting no change gives 1.03", "least_change_taken_as_resolved": "0.65 eV"}}, "failed": {"barrier for electrons": "an error in a change of 1.63 eV, against a bar of 0.50 and 1.60 for predicting no change"}}, "known_limit": "Against 12 measured cases on GaN and SiC, ten of this method's conduction edges were within about 0.8 eV, as often high as low. MgO's was about 3 eV too low, and that of an oxide of Al and Ti 1.5 eV too high. So a change in the barrier for electrons between insulators was no better than predicting none.", "caveats": ["By our own rule, a cell is partly crystallised if its cations' strongest Bragg peak is over half a perfect crystal's. Glassy ones have 0.15 to 0.4 of it, and some lie between.", "The hybrid's gaps of these glasses can miss those of real films by about 2 eV either way. Silica's is 9.9 eV against a measured 8.9 (Afanas'ev and Stesmans, 2000), and MgO's barriers on GaN are 2.3 eV for holes and 0.1 for electrons, against a measured 1.2 and 2.8 (Supardan and colleagues, 2019)."], "against_photoemission": "This very pair wasn't compared. In the check's HfO₂ on GaN, the barrier for holes is 0.31 eV above the median of 2 series of measurements (whose values span 1.3 eV). In the check's MgO on GaN, the insulator's conduction edge over the channel's valence edge is 2.91 eV below one group's measured value, and the barrier for holes is 1.12 eV above one group's measured value. This design may miss by another amount.", "quench_ps": 14.1, "partly_crystallised": true, "strongest_bragg_peak_of_the_cations": 0.563, "barriers_ev": {"electrons": 2.003, "holes": 1.011}, "r2scan_gap_at_one_k_point_ev": 2.251, "largest_force_left_ev_angstrom": 0.069, "structure_from_learned_potential": {"lattice_angstrom": [[9.567, 5.524, 0.0], [-9.567, 5.524, 0.0], [0.0, 0.0, 46.482]], "sites_fractional": [["Ga", 0.9979, 0.4962, 0.603], ["Ga", 0.1651, 0.8263, 0.6048], ["Ga", 0.9957, 0.993, 0.603], ["Ga", 0.1643, 0.328, 0.6015], ["Ga", 0.3305, 0.6611, 0.6029], ["Ga", 0.3324, 0.1625, 0.603], ["Ga", 0.4983, 0.4936, 0.603], ["Ga", 0.6648, 0.8284, 0.6035], ["Ga", 0.4982, 0.9945, 0.6031], ["Ga", 0.6638, 0.3276, 0.6027], ["Ga", 0.8314, 0.6612, 0.6035], ["Ga", 0.8303, 0.1608, 0.6029], ["N", 0.1652, 0.6618, 0.5895], ["N", 0.33, 0.9936, 0.5903], ["N", 0.1636, 0.1595, 0.5897], ["N", 0.3324, 0.4955, 0.5895], ["N", 0.4984, 0.8279, 0.59], ["N", 0.4984, 0.3291, 0.589], ["N", 0.6657, 0.6624, 0.5901], ["N", 0.8298, 0.9943, 0.5894], ["N", 0.6643, 0.1611, 0.5894], ["N", 0.8311, 0.4962, 0.5897], ["N", 0.999, 0.8278, 0.5905], ["N", 0.9968, 0.3288, 0.5894], ["Ga", 0.1666, 0.6663, 0.5477], ["Ga", 0.3327, 0.9989, 0.548], ["Ga", 0.1664, 0.1655, 0.5475], ["Ga", 0.3336, 0.4998, 0.5475], ["Ga", 0.5, 0.8328, 0.5477], ["Ga", 0.4999, 0.3329, 0.5474], ["Ga", 0.6667, 0.6662, 0.5478], ["Ga", 0.8328, 0.9993, 0.5475], ["Ga", 0.6664, 0.166, 0.5475], ["Ga", 0.8331, 0.4996, 0.5476], ["Ga", 0.0003, 0.8325, 0.548], ["Ga", 0.9993, 0.3329, 0.5475], ["N", 0.0, 0.5, 0.534], ["N", 0.1667, 0.8333, 0.534], ["N", 0.0, 0.0, 0.534], ["N", 0.1667, 0.3333, 0.534], ["N", 0.3333, 0.6667, 0.534], ["N", 0.3333, 0.1667, 0.534], ["N", 0.5, 0.5, 0.534], ["N", 0.6667, 0.8333, 0.534], ["N", 0.5, 0.0, 0.534], ["N", 0.6667, 0.3333, 0.534], ["N", 0.8333, 0.6667, 0.534], ["N", 0.8333, 0.1667, 0.534], ["Ga", 0.0, 0.5, 0.4919], ["Ga", 0.1667, 0.8333, 0.4919], ["Ga", 0.0, 0.0, 0.4919], ["Ga", 0.1667, 0.3333, 0.4919], ["Ga", 0.3333, 0.6667, 0.4919], ["Ga", 0.3333, 0.1667, 0.4919], ["Ga", 0.5, 0.5, 0.4919], ["Ga", 0.6667, 0.8333, 0.4919], ["Ga", 0.5, 0.0, 0.4919], ["Ga", 0.6667, 0.3333, 0.4919], ["Ga", 0.8333, 0.6667, 0.4919], ["Ga", 0.8333, 0.1667, 0.4919], ["N", 0.1667, 0.6667, 0.4781], ["N", 0.3333, 1.0, 0.4781], ["N", 0.1667, 0.1667, 0.4781], ["N", 0.3333, 0.5, 0.4781], ["N", 0.5, 0.8333, 0.4781], ["N", 0.5, 0.3333, 0.4781], ["N", 0.6667, 0.6667, 0.4781], ["N", 0.8333, 1.0, 0.4781], ["N", 0.6667, 0.1667, 0.4781], ["N", 0.8333, 0.5, 0.4781], ["N", 0.0, 0.8333, 0.4781], ["N", 1.0, 0.3333, 0.4781], ["Ga", 0.1667, 0.6667, 0.436], ["Ga", 0.3333, 1.0, 0.436], ["Ga", 0.1667, 0.1667, 0.436], ["Ga", 0.3333, 0.5, 0.436], ["Ga", 0.5, 0.8333, 0.436], ["Ga", 0.5, 0.3333, 0.436], ["Ga", 0.6667, 0.6667, 0.436], ["Ga", 0.8333, 1.0, 0.436], ["Ga", 0.6667, 0.1667, 0.436], ["Ga", 0.8333, 0.5, 0.436], ["Ga", 0.0, 0.8333, 0.436], ["Ga", 1.0, 0.3333, 0.436], ["N", 0.0, 0.5, 0.4222], ["N", 0.1667, 0.8333, 0.4222], ["N", 0.0, 0.0, 0.4222], ["N", 0.1667, 0.3333, 0.4222], ["N", 0.3333, 0.6667, 0.4222], ["N", 0.3333, 0.1667, 0.4222], ["N", 0.5, 0.5, 0.4222], ["N", 0.6667, 0.8333, 0.4222], ["N", 0.5, 0.0, 0.4222], ["N", 0.6667, 0.3333, 0.4222], ["N", 0.8333, 0.6667, 0.4222], ["N", 0.8333, 0.1667, 0.4222], ["Ga", 0.0, 0.5, 0.3801], ["Ga", 0.1667, 0.8333, 0.3801], ["Ga", 0.0, 0.0, 0.3801], ["Ga", 0.1667, 0.3333, 0.3801], ["Ga", 0.3333, 0.6667, 0.3801], ["Ga", 0.3333, 0.1667, 0.3801], ["Ga", 0.5, 0.5, 0.3801], ["Ga", 0.6667, 0.8333, 0.3801], ["Ga", 0.5, 0.0, 0.3801], ["Ga", 0.6667, 0.3333, 0.3801], ["Ga", 0.8333, 0.6667, 0.3801], ["Ga", 0.8333, 0.1667, 0.3801], ["N", 0.1667, 0.6667, 0.3664], ["N", 0.3333, 1.0, 0.3664], ["N", 0.1667, 0.1667, 0.3664], ["N", 0.3333, 0.5, 0.3664], ["N", 0.5, 0.8333, 0.3664], ["N", 0.5, 0.3333, 0.3664], ["N", 0.6667, 0.6667, 0.3664], ["N", 0.8333, 1.0, 0.3664], ["N", 0.6667, 0.1667, 0.3664], ["N", 0.8333, 0.5, 0.3664], ["N", 0.0, 0.8333, 0.3664], ["N", 1.0, 0.3333, 0.3664], ["H", 0.3333, 1.0, 0.3444], ["H", 0.1667, 0.1667, 0.3444], ["H", 0.3333, 0.5, 0.3444], ["H", 0.5, 0.8333, 0.3444], ["H", 0.6667, 0.6667, 0.3444], ["H", 0.6667, 0.1667, 0.3444], ["H", 0.8333, 0.5, 0.3444], ["H", 0.0, 0.8333, 0.3444], ["H", 1.0, 0.3333, 0.3444], ["Ga", 0.0022, 0.5007, 0.9985], ["Ga", 0.1671, 0.8315, 0.9974], ["Ga", 0.001, 0.0001, 0.0005], ["Ga", 0.166, 0.3356, 0.9986], ["Ga", 0.3337, 0.6656, 0.9983], ["Ga", 0.3346, 0.1671, 0.0073], ["Ga", 0.5014, 0.5039, 0.9998], ["Ga", 0.6679, 0.8334, 0.0008], ["Ga", 0.5026, 0.9989, 0.9995], ["Ga", 0.6704, 0.3329, 0.0003], ["Ga", 0.8356, 0.6656, 0.0013], ["Ga", 0.8348, 0.1664, 0.9999], ["N", 0.1684, 0.6671, 0.013], ["N", 0.3341, 0.9988, 0.0131], ["N", 0.168, 0.1691, 0.0136], ["N", 0.3331, 0.4994, 0.0133], ["N", 0.4991, 0.8309, 0.0137], ["N", 0.5023, 0.335, 0.0136], ["N", 0.6691, 0.6675, 0.0145], ["N", 0.8346, 0.0005, 0.0144], ["N", 0.6664, 0.1652, 0.0139], ["N", 0.8362, 0.4996, 0.0142], ["N", 0.0041, 0.8343, 0.0136], ["N", 1.0, 0.3338, 0.0137], ["Ga", 0.1669, 0.6663, 0.055], ["Ga", 0.3332, 0.9974, 0.0562], ["Ga", 0.165, 0.1674, 0.0564], ["Ga", 0.3331, 0.5003, 0.0553], ["Ga", 0.4995, 0.8322, 0.0556], ["Ga", 0.5024, 0.3357, 0.0565], ["Ga", 0.6673, 0.6672, 0.0561], ["Ga", 0.8331, 0.0002, 0.056], ["Ga", 0.6669, 0.1663, 0.0557], ["Ga", 0.8347, 0.5002, 0.0559], ["Ga", 0.0011, 0.8334, 0.0556], ["Ga", 0.9998, 0.3338, 0.0554], ["N", 0.0, 0.5, 0.0696], ["N", 0.1667, 0.8333, 0.0696], ["N", 0.0, 0.0, 0.0696], ["N", 0.1667, 0.3333, 0.0696], ["N", 0.3333, 0.6667, 0.0696], ["N", 0.3333, 0.1667, 0.0696], ["N", 0.5, 0.5, 0.0696], ["N", 0.6667, 0.8333, 0.0696], ["N", 0.5, 0.0, 0.0696], ["N", 0.6667, 0.3333, 0.0696], ["N", 0.8333, 0.6667, 0.0696], ["N", 0.8333, 0.1667, 0.0696], ["Ga", 0.0, 0.5, 0.1117], ["Ga", 0.1667, 0.8333, 0.1117], ["Ga", 0.0, 0.0, 0.1117], ["Ga", 0.1667, 0.3333, 0.1117], ["Ga", 0.3333, 0.6667, 0.1117], ["Ga", 0.3333, 0.1667, 0.1117], ["Ga", 0.5, 0.5, 0.1117], ["Ga", 0.6667, 0.8333, 0.1117], ["Ga", 0.5, 0.0, 0.1117], ["Ga", 0.6667, 0.3333, 0.1117], ["Ga", 0.8333, 0.6667, 0.1117], ["Ga", 0.8333, 0.1667, 0.1117], ["N", 0.1667, 0.6667, 0.1255], ["N", 0.3333, 1.0, 0.1255], ["N", 0.1667, 0.1667, 0.1255], ["N", 0.3333, 0.5, 0.1255], ["N", 0.5, 0.8333, 0.1255], ["N", 0.5, 0.3333, 0.1255], ["N", 0.6667, 0.6667, 0.1255], ["N", 0.8333, 1.0, 0.1255], ["N", 0.6667, 0.1667, 0.1255], ["N", 0.8333, 0.5, 0.1255], ["N", 0.0, 0.8333, 0.1255], ["N", 1.0, 0.3333, 0.1255], ["Ga", 0.1667, 0.6667, 0.1676], ["Ga", 0.3333, 1.0, 0.1676], ["Ga", 0.1667, 0.1667, 0.1676], ["Ga", 0.3333, 0.5, 0.1676], ["Ga", 0.5, 0.8333, 0.1676], ["Ga", 0.5, 0.3333, 0.1676], ["Ga", 0.6667, 0.6667, 0.1676], ["Ga", 0.8333, 1.0, 0.1676], ["Ga", 0.6667, 0.1667, 0.1676], ["Ga", 0.8333, 0.5, 0.1676], ["Ga", 0.0, 0.8333, 0.1676], ["Ga", 1.0, 0.3333, 0.1676], ["N", 0.0, 0.5, 0.1814], ["N", 0.1667, 0.8333, 0.1814], ["N", 0.0, 0.0, 0.1814], ["N", 0.1667, 0.3333, 0.1814], ["N", 0.3333, 0.6667, 0.1814], ["N", 0.3333, 0.1667, 0.1814], ["N", 0.5, 0.5, 0.1814], ["N", 0.6667, 0.8333, 0.1814], ["N", 0.5, 0.0, 0.1814], ["N", 0.6667, 0.3333, 0.1814], ["N", 0.8333, 0.6667, 0.1814], ["N", 0.8333, 0.1667, 0.1814], ["Ga", 0.0, 0.5, 0.2235], ["Ga", 0.1667, 0.8333, 0.2235], ["Ga", 0.0, 0.0, 0.2235], ["Ga", 0.1667, 0.3333, 0.2235], ["Ga", 0.3333, 0.6667, 0.2235], ["Ga", 0.3333, 0.1667, 0.2235], ["Ga", 0.5, 0.5, 0.2235], ["Ga", 0.6667, 0.8333, 0.2235], ["Ga", 0.5, 0.0, 0.2235], ["Ga", 0.6667, 0.3333, 0.2235], ["Ga", 0.8333, 0.6667, 0.2235], ["Ga", 0.8333, 0.1667, 0.2235], ["N", 0.1667, 0.6667, 0.2373], ["N", 0.3333, 1.0, 0.2373], ["N", 0.1667, 0.1667, 0.2373], ["N", 0.3333, 0.5, 0.2373], ["N", 0.5, 0.8333, 0.2373], ["N", 0.5, 0.3333, 0.2373], ["N", 0.6667, 0.6667, 0.2373], ["N", 0.8333, 1.0, 0.2373], ["N", 0.6667, 0.1667, 0.2373], ["N", 0.8333, 0.5, 0.2373], ["N", 0.0, 0.8333, 0.2373], ["N", 1.0, 0.3333, 0.2373], ["H", 0.3333, 1.0, 0.2592], ["H", 0.1667, 0.1667, 0.2592], ["H", 0.3333, 0.5, 0.2592], ["H", 0.5, 0.8333, 0.2592], ["H", 0.6667, 0.6667, 0.2592], ["H", 0.6667, 0.1667, 0.2592], ["H", 0.8333, 0.5, 0.2592], ["H", 0.0, 0.8333, 0.2592], ["H", 1.0, 0.3333, 0.2592], ["Hf", 0.9893, 0.5668, 0.8241], ["O", 0.6517, 0.6453, 0.6894], ["O", 0.521, 0.6828, 0.7477], ["O", 0.4958, 0.3283, 0.9132], ["O", 0.3767, 0.8818, 0.7601], ["Mg", 0.2111, 0.3162, 0.7222], ["O", 0.9528, 0.639, 0.8584], ["Mg", 0.5711, 0.5471, 0.728], ["O", 0.1634, 0.1722, 0.6898], ["O", 0.8463, 0.2902, 0.7358], ["Mg", 0.3298, 0.8229, 0.6677], ["Hf", 0.0788, 0.0776, 0.7805], ["O", 0.4925, 0.8139, 0.6889], ["O", 0.8092, 0.4555, 0.8018], ["Mg", 0.4902, 0.3124, 0.7656], ["O", 0.5031, 0.983, 0.9602], ["Hf", 0.0017, 0.6596, 0.6701], ["O", 0.3295, 0.6522, 0.6432], ["O", 0.1629, 0.5786, 0.8088], ["O", 0.0049, 0.3245, 0.6883], ["O", 0.3184, 0.4067, 0.8519], ["O", 0.3309, 0.6568, 0.9581], ["O", 0.5329, 0.3183, 0.6924], ["O", 0.9886, 0.336, 0.9115], ["O", 0.8307, 0.6583, 0.6448], ["O", 0.3868, 0.3832, 0.7449], ["O", 0.9751, 0.593, 0.7448], ["Hf", 0.5292, 0.1884, 0.8914], ["Mg", 0.9587, 0.0101, 0.8826], ["Hf", 0.6571, 0.4866, 0.9369], ["Mg", 0.1831, 0.8646, 0.7798], ["O", 0.68, 0.6662, 0.9156], ["O", 0.8116, 0.7542, 0.7487], ["Hf", 0.5164, 0.5046, 0.825], ["Mg", 0.3503, 0.015, 0.733], ["O", 0.9802, 0.8153, 0.6908], ["Hf", 0.842, 0.6114, 0.77], ["O", 0.9968, 0.0039, 0.9614], ["O", 0.5333, 0.1659, 0.7488], ["Mg", 0.326, 0.3175, 0.6641], ["O", 0.8721, 0.1059, 0.8587], ["Hf", 0.4844, 0.1457, 0.6673], ["O", 0.6315, 0.5343, 0.859], ["Mg", 0.8364, 0.3362, 0.9395], ["O", 0.6897, 0.2613, 0.8604], ["Hf", 0.3208, 0.32, 0.8903], ["O", 0.6685, 0.6405, 0.7974], ["O", 0.0096, 0.7216, 0.7962], ["Mg", 0.4892, 0.8239, 0.7302], ["Hf", 0.0256, 0.4721, 0.7236], ["O", 0.8386, 0.6671, 0.9613], ["Mg", 0.3667, 0.139, 0.8252], ["O", 0.5236, 0.1097, 0.811], ["Hf", 0.1683, 0.4936, 0.9322], ["Mg", 0.793, 0.9488, 0.8317], ["O", 0.6832, 0.3482, 0.9611], ["Mg", 0.8501, 0.112, 0.7294], ["O", 0.357, 0.9872, 0.6926], ["O", 0.6761, 0.8396, 0.9607], ["O", 0.521, 0.52, 0.961], ["O", 0.8274, 0.1637, 0.9603], ["Hf", 0.8644, 0.2609, 0.8754], ["Mg", 0.6608, 0.4789, 0.665], ["O", 0.831, 0.1548, 0.643], ["O", 0.966, 0.9823, 0.6429], ["Mg", 0.1617, 0.4861, 0.6638], ["Hf", 0.4801, 0.6424, 0.6687], ["O", 0.4982, 0.4901, 0.6431], ["Hf", 0.6851, 0.3076, 0.7205], ["O", 0.1321, 0.1744, 0.8994], ["O", 0.6254, 0.9025, 0.8042], ["O", 0.0315, 0.1259, 0.7406], ["O", 0.3723, 0.531, 0.8036], ["O", 0.9618, 0.8144, 0.9091], ["Hf", 0.668, 0.9991, 0.9346], ["O", 0.5084, 0.8306, 0.9164], ["O", 0.179, 0.8269, 0.9583], ["Mg", 0.6573, 0.9918, 0.6671], ["O", 0.1595, 0.319, 0.6415], ["Hf", 0.698, 0.8077, 0.7734], ["O", 0.8395, 0.9976, 0.691], ["O", 0.175, 0.6652, 0.914], ["O", 0.4955, 0.3323, 0.8077], ["O", 0.3512, 0.1758, 0.6425], ["Mg", 0.0105, 0.168, 0.937], ["Hf", 0.8236, 0.8211, 0.6705], ["Mg", 0.4983, 0.6552, 0.9337], ["O", 0.6701, 0.4539, 0.7463], ["O", 0.66, 0.8172, 0.6443], ["O", 0.6658, 0.1636, 0.6886], ["O", 0.3281, 0.4849, 0.9116], ["Hf", 0.5554, 0.0083, 0.7807], ["O", 0.886, 0.9543, 0.7937], ["Hf", 0.3355, 0.8407, 0.9312], ["O", 0.1417, 0.6261, 0.6914], ["Mg", 0.3465, 0.523, 0.7631], ["O", 0.1479, 0.3349, 0.9596], ["O", 0.2077, 0.0304, 0.8025], ["Mg", 0.0708, 0.9952, 0.7153], ["Mg", 0.8301, 0.3201, 0.6627], ["O", 0.1715, 0.9819, 0.7479], ["O", 0.0004, 0.3968, 0.8459], ["O", 0.7017, 0.1731, 0.9104], ["Hf", 0.8152, 0.673, 0.8785], ["O", 0.663, 0.32, 0.6422], ["O", 0.6727, 0.9722, 0.7487], ["Mg", 0.0063, 0.6675, 0.9333], ["O", 0.3288, 0.4757, 0.6879], ["O", 0.4967, 0.9893, 0.6432], ["Hf", 0.8482, 0.8375, 0.9391], ["O", 0.3939, 0.0026, 0.9046], ["Mg", 0.6551, 0.3051, 0.8224], ["Hf", 0.004, 0.162, 0.6663], ["O", 0.1756, 0.4599, 0.7415], ["O", 0.8401, 0.9976, 0.9165], ["O", 0.8412, 0.8436, 0.8587], ["O", 0.1581, 0.7957, 0.6442], ["O", 0.1208, 0.2549, 0.7992], ["O", 0.8198, 0.5135, 0.9125], ["O", 0.9935, 0.4933, 0.6429], ["Hf", 0.1811, 0.4197, 0.8237], ["O", 0.3925, 0.2017, 0.8646], ["O", 0.0049, 0.5014, 0.9585], ["O", 0.8352, 0.47, 0.6908]]}, "structure_after_r2scan": {"lattice_angstrom": [[9.567, 5.524, 0.0], [-9.567, 5.524, 0.0], [0.0, 0.0, 46.482]], "sites_fractional": [["Ga", 0.9983, 0.4994, 0.6034], ["Ga", 0.1654, 0.8296, 0.605], ["Ga", 0.9961, 0.9965, 0.6035], ["Ga", 0.1647, 0.3314, 0.6021], ["Ga", 0.3304, 0.664, 0.6031], ["Ga", 0.3326, 0.1658, 0.6035], ["Ga", 0.4984, 0.4967, 0.6032], ["Ga", 0.6649, 0.8315, 0.6036], ["Ga", 0.4984, 0.9981, 0.6034], ["Ga", 0.6641, 0.3308, 0.603], ["Ga", 0.8318, 0.6646, 0.6037], ["Ga", 0.8306, 0.164, 0.6033], ["N", 0.1653, 0.6648, 0.5895], ["N", 0.3304, 0.997, 0.5904], ["N", 0.164, 0.1628, 0.59], ["N", 0.3324, 0.4983, 0.5896], ["N", 0.4983, 0.831, 0.59], ["N", 0.4986, 0.332, 0.5891], ["N", 0.666, 0.6654, 0.5901], ["N", 0.8302, 0.9975, 0.5895], ["N", 0.6648, 0.1642, 0.5895], ["N", 0.8315, 0.4993, 0.5898], ["N", 0.9994, 0.8313, 0.5906], ["N", 0.9974, 0.3318, 0.5896], ["Ga", 0.1665, 0.6666, 0.5478], ["Ga", 0.3327, 0.9994, 0.5482], ["Ga", 0.1664, 0.1659, 0.5478], ["Ga", 0.3335, 0.5001, 0.5477], ["Ga", 0.5, 0.8332, 0.5479], ["Ga", 0.5, 0.3333, 0.5476], ["Ga", 0.6668, 0.6666, 0.5479], ["Ga", 0.8328, 0.9998, 0.5477], ["Ga", 0.6665, 0.1664, 0.5477], ["Ga", 0.8331, 0.5001, 0.5478], ["Ga", 0.0003, 0.833, 0.5482], ["Ga", 0.9994, 0.3333, 0.5477], ["N", 0.0, 0.5, 0.534], ["N", 0.1667, 0.8333, 0.534], ["N", 0.0, 0.0, 0.534], ["N", 0.1667, 0.3333, 0.534], ["N", 0.3333, 0.6667, 0.534], ["N", 0.3333, 0.1667, 0.534], ["N", 0.5, 0.5, 0.534], ["N", 0.6667, 0.8333, 0.534], ["N", 0.5, 0.0, 0.534], ["N", 0.6667, 0.3333, 0.534], ["N", 0.8333, 0.6667, 0.534], ["N", 0.8333, 0.1667, 0.534], ["Ga", 0.0, 0.5, 0.4919], ["Ga", 0.1667, 0.8333, 0.4919], ["Ga", 0.0, 0.0, 0.4919], ["Ga", 0.1667, 0.3333, 0.4919], ["Ga", 0.3333, 0.6667, 0.4919], ["Ga", 0.3333, 0.1667, 0.4919], ["Ga", 0.5, 0.5, 0.4919], ["Ga", 0.6667, 0.8333, 0.4919], ["Ga", 0.5, 0.0, 0.4919], ["Ga", 0.6667, 0.3333, 0.4919], ["Ga", 0.8333, 0.6667, 0.4919], ["Ga", 0.8333, 0.1667, 0.4919], ["N", 0.1667, 0.6667, 0.4781], ["N", 0.3333, 1.0, 0.4781], ["N", 0.1667, 0.1667, 0.4781], ["N", 0.3333, 0.5, 0.4781], ["N", 0.5, 0.8333, 0.4781], ["N", 0.5, 0.3333, 0.4781], ["N", 0.6667, 0.6667, 0.4781], ["N", 0.8333, 1.0, 0.4781], ["N", 0.6667, 0.1667, 0.4781], ["N", 0.8333, 0.5, 0.4781], ["N", 0.0, 0.8333, 0.4781], ["N", 1.0, 0.3333, 0.4781], ["Ga", 0.1667, 0.6667, 0.436], ["Ga", 0.3333, 1.0, 0.436], ["Ga", 0.1667, 0.1667, 0.436], ["Ga", 0.3333, 0.5, 0.436], ["Ga", 0.5, 0.8333, 0.436], ["Ga", 0.5, 0.3333, 0.436], ["Ga", 0.6667, 0.6667, 0.436], ["Ga", 0.8333, 1.0, 0.436], ["Ga", 0.6667, 0.1667, 0.436], ["Ga", 0.8333, 0.5, 0.436], ["Ga", 0.0, 0.8333, 0.436], ["Ga", 1.0, 0.3333, 0.436], ["N", 0.0, 0.5, 0.4222], ["N", 0.1667, 0.8333, 0.4222], ["N", 0.0, 0.0, 0.4222], ["N", 0.1667, 0.3333, 0.4222], ["N", 0.3333, 0.6667, 0.4222], ["N", 0.3333, 0.1667, 0.4222], ["N", 0.5, 0.5, 0.4222], ["N", 0.6667, 0.8333, 0.4222], ["N", 0.5, 0.0, 0.4222], ["N", 0.6667, 0.3333, 0.4222], ["N", 0.8333, 0.6667, 0.4222], ["N", 0.8333, 0.1667, 0.4222], ["Ga", 0.0, 0.5, 0.3801], ["Ga", 0.1667, 0.8333, 0.3801], ["Ga", 0.0, 0.0, 0.3801], ["Ga", 0.1667, 0.3333, 0.3801], ["Ga", 0.3333, 0.6667, 0.3801], ["Ga", 0.3333, 0.1667, 0.3801], ["Ga", 0.5, 0.5, 0.3801], ["Ga", 0.6667, 0.8333, 0.3801], ["Ga", 0.5, 0.0, 0.3801], ["Ga", 0.6667, 0.3333, 0.3801], ["Ga", 0.8333, 0.6667, 0.3801], ["Ga", 0.8333, 0.1667, 0.3801], ["N", 0.1667, 0.6667, 0.3664], ["N", 0.3333, 1.0, 0.3664], ["N", 0.1667, 0.1667, 0.3664], ["N", 0.3333, 0.5, 0.3664], ["N", 0.5, 0.8333, 0.3664], ["N", 0.5, 0.3333, 0.3664], ["N", 0.6667, 0.6667, 0.3664], ["N", 0.8333, 1.0, 0.3664], ["N", 0.6667, 0.1667, 0.3664], ["N", 0.8333, 0.5, 0.3664], ["N", 0.0, 0.8333, 0.3664], ["N", 1.0, 0.3333, 0.3664], ["H", 0.3333, 1.0, 0.3444], ["H", 0.1667, 0.1667, 0.3444], ["H", 0.3333, 0.5, 0.3444], ["H", 0.5, 0.8333, 0.3444], ["H", 0.6667, 0.6667, 0.3444], ["H", 0.6667, 0.1667, 0.3444], ["H", 0.8333, 0.5, 0.3444], ["H", 0.0, 0.8333, 0.3444], ["H", 1.0, 0.3333, 0.3444], ["Ga", 0.0029, 0.5028, 0.9986], ["Ga", 0.1678, 0.8334, 0.9976], ["Ga", 0.0016, 0.002, 0.0004], ["Ga", 0.1665, 0.3377, 0.9987], ["Ga", 0.3343, 0.6678, 0.9984], ["Ga", 0.3352, 0.1689, 0.0069], ["Ga", 0.502, 0.5061, 0.9998], ["Ga", 0.6688, 0.8356, 0.0005], ["Ga", 0.5035, 0.0008, 0.9996], ["Ga", 0.6708, 0.3353, 0.0005], ["Ga", 0.836, 0.6678, 0.0013], ["Ga", 0.8354, 0.1685, 0.9997], ["N", 0.1692, 0.669, 0.0132], ["N", 0.3352, 0.0008, 0.0131], ["N", 0.1686, 0.171, 0.0136], ["N", 0.3338, 0.5015, 0.0134], ["N", 0.5003, 0.8329, 0.0137], ["N", 0.5027, 0.337, 0.0137], ["N", 0.6699, 0.67, 0.0145], ["N", 0.8353, 0.0027, 0.0144], ["N", 0.6673, 0.1674, 0.0139], ["N", 0.837, 0.502, 0.0142], ["N", 0.0048, 0.8363, 0.0136], ["N", 0.0004, 0.3357, 0.0138], ["Ga", 0.1669, 0.6665, 0.055], ["Ga", 0.3333, 0.9976, 0.056], ["Ga", 0.165, 0.1676, 0.0563], ["Ga", 0.333, 0.5005, 0.0552], ["Ga", 0.4997, 0.8324, 0.0554], ["Ga", 0.5023, 0.3358, 0.0563], ["Ga", 0.6675, 0.6677, 0.0559], ["Ga", 0.833, 0.0004, 0.0558], ["Ga", 0.6671, 0.1666, 0.0556], ["Ga", 0.8349, 0.5006, 0.0558], ["Ga", 0.001, 0.8336, 0.0554], ["Ga", 0.9997, 0.334, 0.0553], ["N", 0.0, 0.5, 0.0696], ["N", 0.1667, 0.8333, 0.0696], ["N", 0.0, 0.0, 0.0696], ["N", 0.1667, 0.3333, 0.0696], ["N", 0.3333, 0.6667, 0.0696], ["N", 0.3333, 0.1667, 0.0696], ["N", 0.5, 0.5, 0.0696], ["N", 0.6667, 0.8333, 0.0696], ["N", 0.5, 0.0, 0.0696], ["N", 0.6667, 0.3333, 0.0696], ["N", 0.8333, 0.6667, 0.0696], ["N", 0.8333, 0.1667, 0.0696], ["Ga", 0.0, 0.5, 0.1117], ["Ga", 0.1667, 0.8333, 0.1117], ["Ga", 0.0, 0.0, 0.1117], ["Ga", 0.1667, 0.3333, 0.1117], ["Ga", 0.3333, 0.6667, 0.1117], ["Ga", 0.3333, 0.1667, 0.1117], ["Ga", 0.5, 0.5, 0.1117], ["Ga", 0.6667, 0.8333, 0.1117], ["Ga", 0.5, 0.0, 0.1117], ["Ga", 0.6667, 0.3333, 0.1117], ["Ga", 0.8333, 0.6667, 0.1117], ["Ga", 0.8333, 0.1667, 0.1117], ["N", 0.1667, 0.6667, 0.1255], ["N", 0.3333, 1.0, 0.1255], ["N", 0.1667, 0.1667, 0.1255], ["N", 0.3333, 0.5, 0.1255], ["N", 0.5, 0.8333, 0.1255], ["N", 0.5, 0.3333, 0.1255], ["N", 0.6667, 0.6667, 0.1255], ["N", 0.8333, 1.0, 0.1255], ["N", 0.6667, 0.1667, 0.1255], ["N", 0.8333, 0.5, 0.1255], ["N", 0.0, 0.8333, 0.1255], ["N", 1.0, 0.3333, 0.1255], ["Ga", 0.1667, 0.6667, 0.1676], ["Ga", 0.3333, 1.0, 0.1676], ["Ga", 0.1667, 0.1667, 0.1676], ["Ga", 0.3333, 0.5, 0.1676], ["Ga", 0.5, 0.8333, 0.1676], ["Ga", 0.5, 0.3333, 0.1676], ["Ga", 0.6667, 0.6667, 0.1676], ["Ga", 0.8333, 1.0, 0.1676], ["Ga", 0.6667, 0.1667, 0.1676], ["Ga", 0.8333, 0.5, 0.1676], ["Ga", 0.0, 0.8333, 0.1676], ["Ga", 1.0, 0.3333, 0.1676], ["N", 0.0, 0.5, 0.1814], ["N", 0.1667, 0.8333, 0.1814], ["N", 0.0, 0.0, 0.1814], ["N", 0.1667, 0.3333, 0.1814], ["N", 0.3333, 0.6667, 0.1814], ["N", 0.3333, 0.1667, 0.1814], ["N", 0.5, 0.5, 0.1814], ["N", 0.6667, 0.8333, 0.1814], ["N", 0.5, 0.0, 0.1814], ["N", 0.6667, 0.3333, 0.1814], ["N", 0.8333, 0.6667, 0.1814], ["N", 0.8333, 0.1667, 0.1814], ["Ga", 0.0, 0.5, 0.2235], ["Ga", 0.1667, 0.8333, 0.2235], ["Ga", 0.0, 0.0, 0.2235], ["Ga", 0.1667, 0.3333, 0.2235], ["Ga", 0.3333, 0.6667, 0.2235], ["Ga", 0.3333, 0.1667, 0.2235], ["Ga", 0.5, 0.5, 0.2235], ["Ga", 0.6667, 0.8333, 0.2235], ["Ga", 0.5, 0.0, 0.2235], ["Ga", 0.6667, 0.3333, 0.2235], ["Ga", 0.8333, 0.6667, 0.2235], ["Ga", 0.8333, 0.1667, 0.2235], ["N", 0.1667, 0.6667, 0.2373], ["N", 0.3333, 1.0, 0.2373], ["N", 0.1667, 0.1667, 0.2373], ["N", 0.3333, 0.5, 0.2373], ["N", 0.5, 0.8333, 0.2373], ["N", 0.5, 0.3333, 0.2373], ["N", 0.6667, 0.6667, 0.2373], ["N", 0.8333, 1.0, 0.2373], ["N", 0.6667, 0.1667, 0.2373], ["N", 0.8333, 0.5, 0.2373], ["N", 0.0, 0.8333, 0.2373], ["N", 1.0, 0.3333, 0.2373], ["H", 0.3333, 1.0, 0.2592], ["H", 0.1667, 0.1667, 0.2592], ["H", 0.3333, 0.5, 0.2592], ["H", 0.5, 0.8333, 0.2592], ["H", 0.6667, 0.6667, 0.2592], ["H", 0.6667, 0.1667, 0.2592], ["H", 0.8333, 0.5, 0.2592], ["H", 0.0, 0.8333, 0.2592], ["H", 1.0, 0.3333, 0.2592], ["Hf", 0.9889, 0.5774, 0.8235], ["O", 0.6513, 0.6531, 0.6893], ["O", 0.5238, 0.6915, 0.7471], ["O", 0.4963, 0.3343, 0.9133], ["O", 0.3765, 0.8919, 0.7603], ["Mg", 0.2039, 0.321, 0.7235], ["O", 0.9519, 0.6468, 0.8582], ["Mg", 0.5524, 0.5428, 0.7263], ["O", 0.1608, 0.1787, 0.6908], ["O", 0.8449, 0.3022, 0.7363], ["Mg", 0.3288, 0.83, 0.6682], ["Hf", 0.0774, 0.0932, 0.7814], ["O", 0.4932, 0.8216, 0.6888], ["O", 0.8089, 0.4663, 0.8014], ["Mg", 0.4887, 0.3223, 0.7659], ["O", 0.5055, 0.9865, 0.9603], ["Hf", 0.0012, 0.6677, 0.6706], ["O", 0.3284, 0.6575, 0.6433], ["O", 0.1656, 0.5947, 0.8088], ["O", 0.004, 0.3316, 0.6888], ["O", 0.3217, 0.4185, 0.8519], ["O", 0.3324, 0.6608, 0.9584], ["O", 0.5296, 0.3276, 0.6922], ["O", 0.9904, 0.3425, 0.9115], ["O", 0.8313, 0.6658, 0.6448], ["O", 0.3793, 0.3881, 0.746], ["O", 0.9714, 0.6029, 0.7441], ["Hf", 0.5306, 0.1956, 0.8915], ["Mg", 0.9584, 0.0239, 0.8819], ["Hf", 0.6591, 0.4916, 0.9367], ["Mg", 0.1817, 0.8795, 0.7805], ["O", 0.6821, 0.6712, 0.9154], ["O", 0.8311, 0.7841, 0.7501], ["Hf", 0.5178, 0.5178, 0.8248], ["Mg", 0.3508, 0.0256, 0.7333], ["O", 0.9787, 0.8223, 0.691], ["Hf", 0.8412, 0.6254, 0.7699], ["O", 0.9979, 0.008, 0.9614], ["O", 0.5338, 0.1782, 0.7488], ["Mg", 0.3275, 0.3235, 0.6653], ["O", 0.8686, 0.1165, 0.8591], ["Hf", 0.4848, 0.153, 0.6677], ["O", 0.6322, 0.5431, 0.8586], ["Mg", 0.8373, 0.3436, 0.9392], ["O", 0.6911, 0.2736, 0.8605], ["Hf", 0.3237, 0.3279, 0.8897], ["O", 0.6709, 0.6514, 0.7964], ["O", 0.0082, 0.7326, 0.7961], ["Mg", 0.4913, 0.8341, 0.7302], ["Hf", 0.0249, 0.4826, 0.7239], ["O", 0.8397, 0.6723, 0.9614], ["Mg", 0.3669, 0.1505, 0.8251], ["O", 0.5245, 0.1223, 0.8105], ["Hf", 0.1709, 0.4981, 0.9322], ["Mg", 0.7874, 0.9581, 0.8321], ["O", 0.6834, 0.3533, 0.9615], ["Mg", 0.8485, 0.1238, 0.7297], ["O", 0.3591, 0.995, 0.693], ["O", 0.6777, 0.844, 0.9606], ["O", 0.5235, 0.5245, 0.9613], ["O", 0.8281, 0.168, 0.9602], ["Hf", 0.866, 0.2747, 0.8752], ["Mg", 0.6619, 0.487, 0.665], ["O", 0.8312, 0.1619, 0.6433], ["O", 0.966, 0.9897, 0.6431], ["Mg", 0.161, 0.4931, 0.6644], ["Hf", 0.4805, 0.6505, 0.6687], ["O", 0.4982, 0.497, 0.6432], ["Hf", 0.6849, 0.3204, 0.7209], ["O", 0.1348, 0.1836, 0.8989], ["O", 0.6209, 0.9085, 0.8042], ["O", 0.0283, 0.1373, 0.7413], ["O", 0.3761, 0.5491, 0.804], ["O", 0.9625, 0.8154, 0.9092], ["Hf", 0.6697, 0.0052, 0.9341], ["O", 0.5102, 0.8349, 0.9164], ["O", 0.1818, 0.8304, 0.9585], ["Mg", 0.6581, 0.0002, 0.6676], ["O", 0.1607, 0.3257, 0.642], ["Hf", 0.701, 0.8204, 0.7731], ["O", 0.8389, 0.0046, 0.6913], ["O", 0.1785, 0.6697, 0.9139], ["O", 0.495, 0.3446, 0.8078], ["O", 0.3512, 0.1822, 0.6428], ["Mg", 0.0112, 0.1731, 0.9371], ["Hf", 0.8231, 0.8284, 0.6708], ["Mg", 0.5011, 0.6606, 0.9339], ["O", 0.6665, 0.4676, 0.7456], ["O", 0.6596, 0.8237, 0.6442], ["O", 0.6661, 0.1737, 0.689], ["O", 0.3314, 0.4905, 0.912], ["Hf", 0.5541, 0.0168, 0.781], ["O", 0.8847, 0.9729, 0.7948], ["Hf", 0.3379, 0.8458, 0.9311], ["O", 0.142, 0.6346, 0.6915], ["Mg", 0.3463, 0.5356, 0.7635], ["O", 0.1488, 0.3388, 0.9598], ["O", 0.2031, 0.0426, 0.8035], ["Mg", 0.0632, 0.9996, 0.7171], ["Mg", 0.8301, 0.3276, 0.6632], ["O", 0.1753, 0.9983, 0.7486], ["O", 0.0022, 0.4087, 0.8457], ["O", 0.7024, 0.1791, 0.9103], ["Hf", 0.8158, 0.6834, 0.8778], ["O", 0.6633, 0.3269, 0.6424], ["O", 0.6722, 0.9834, 0.7488], ["Mg", 0.0081, 0.671, 0.9328], ["O", 0.3334, 0.4848, 0.6888], ["O", 0.4973, 0.9971, 0.6433], ["Hf", 0.8504, 0.8423, 0.9387], ["O", 0.3975, 0.0097, 0.9052], ["Mg", 0.6552, 0.3189, 0.8227], ["Hf", 0.0048, 0.1693, 0.6669], ["O", 0.1745, 0.471, 0.7418], ["O", 0.842, 0.0025, 0.9165], ["O", 0.8397, 0.8535, 0.8588], ["O", 0.1581, 0.8022, 0.6443], ["O", 0.1243, 0.2726, 0.7995], ["O", 0.8208, 0.5122, 0.9131], ["O", 0.9936, 0.4994, 0.6431], ["Hf", 0.1857, 0.4374, 0.8241], ["O", 0.3942, 0.2091, 0.8647], ["O", 0.0071, 0.5057, 0.9588], ["O", 0.8345, 0.4798, 0.6904]]}, "definitions": "The barrier for holes is the channel's valence edge less the insulator's, and that for electrons is the insulator's conduction edge less the channel's. By our own rule, the glass's valence edge passes over one filled level for every 20 anions, which in oxides usually puts it 0.2 to 0.7 eV under the highest, and with nitrogen can put it further. Its conduction edge passes over up to as many empty levels that are spread over fewer than ten atoms.", "run_times": ["r²SCAN and HSE06 on the channel's crystal (4 atoms): 11 s on 16 vCPUs (Intel Xeon).", "melt, quench and vibrations of the glass with PET-MAD, 6 runs (110 atoms): 1,648 to 2,528 s each on 4 vCPUs (AMD EPYC).", "r²SCAN relaxation of the glass in the DFT code, 6 runs (110 atoms): 123 to 495 s each on 16 vCPUs (AMD EPYC, Intel Xeon).", "levels of the glass in the DFT code, once with HSE06 and twice with dielectric-dependent PBE0, 6 runs (110 atoms): 381 to 506 s each on 16 vCPUs (AMD EPYC).", "melt and quench of the insulator on the channel with PET-MAD, 10 runs (292 atoms): 868 to 1,559 s each on 16 vCPUs (AMD EPYC, Intel Xeon).", "r²SCAN relaxation of the stack in the DFT code, 10 runs (382 atoms): 396 to 1,047 s each on 16 vCPUs (AMD EPYC, Intel Xeon)."]}